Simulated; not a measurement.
{"formula": "Ga2IrO6", "space_group": "Pnnm", "property": "electronic permittivity and Born charges", "method": {"name": "HSE06 perturbation theory, with the ions held, on the structure from r²SCAN, in its magnetic order and averaged over that order's domains", "program": "dft", "known_error": "In our tests of HSE06 on 15 magnetic insulators, beside four in which it gave no value or didn't finish, the electronic permittivity was typically 6% from the measured one, and no crystal's mean error was much over 10%, except in two compounds of Eu, whose values were 20 and 51% too high, but no tested crystal had a moment on a 4d or 5d metal."}, "notes": ["HSE06, or a U, can also open a gap in a crystal that is really a metal, and an insulator's response then doesn't apply to it.", "The indices and the reflectance, at normal incidence, hold well below the gap and above the vibrations, and the polarisability is by Clausius and Mossotti's relation. A single permittivity is a mean over directions, and the single index and the reflectance follow from the mean electronic permittivity. The principal indices are listed lowest first, and the birefringence is their spread.", "Tensors have x along a and y in the plane of a and b, and a Born tensor is that of the atom at its site's listed position, with a row for each direction of the field. An element's sites are numbered in the structure's order.", "The structure's stability wasn't tested in HSE06.", "The remaining notes are on the crystal's structure and ground state.", "Without a U, r²SCAN can turn an insulating oxide or halide with moments into a metal.", "The magnetic orders were compared without spin–orbit coupling, which is strong on Ir, and can change which is lowest.", "r²SCAN can give a metal moments that are too large, or that the real one lacks, and can choose the wrong order."], "caution": "Some of these results are doubtful; see the notes after them.", "values": {"electronic_permittivity": 13.6, "refractive_index": 3.69, "principal_refractive_indices": [2.662, 2.723, 5.132], "birefringence": 2.47, "reflectance_below_the_gap": 0.329, "electronic_polarisability_Å3_per_formula_unit": 18.6, "electronic_permittivity_tensor": [[7.09, 0, 0], [0, 26.3, 0], [0, 0, 7.42]], "born_charges_e": [{"site": "Ga", "mean": 4.31, "tensor": [[2.57, 0.5, 0], [1.97, 6.09, 0], [0, 0, 4.28]]}, {"site": "Ir", "mean": 9.32, "tensor": [[7.13, -0.16, 0], [-6.84, 13.39, 0], [0, 0, 7.45]]}, {"site": "O1", "mean": -3.92, "tensor": [[-1.57, 1.77, 0], [0.59, -8.6, 0], [0, 0, -1.59]]}, {"site": "O2", "mean": -2.53, "tensor": [[-2.28, -0.19, -1.51], [0.08, -2.1, -0.8], [-0.97, -0.7, -3.21]]}]}, "structure": {"cell": {"a": 4.509, "b": 5.14, "c": 8.326}, "sites": [["Ga", "4e", 0, 0, 0.1891], ["Ir", "2c", 0, 0.5, 0], ["O", "4g", 0.2026, 0.1684, 0], ["O", "8h", 0.231, 0.666, 0.1639]], "relaxed_in": "r²SCAN", "starting_structure": "a calculated one from the Alexandria database"}, "ground_state": {"method": "r²SCAN", "program": "dft", "energy_above_hull_meV_per_atom": 118, "magnetic_order": "antiferromagnetic"}, "notes_on_the_results": {"notes": ["The field's first k-mesh was too coarse, so HSE06's response is from a finer one.", "The crystal has no gap in r²SCAN, and a separate run found one of 0.65 eV in HSE06. That gap is without spin–orbit coupling, which could narrow or close it.", "Where the gap without exact exchange is narrow or closed, as it is here, HSE06's electronic permittivity can be far off."]}, "run_times": {"this_property": ["HSE06 single point (36 atoms, 24 k-points, spin-polarised): 2.0 min on 16 vCPUs (AMD EPYC).", "HSE06 DFPT permittivity and Born charges with their ground state, 2 runs (36 atoms, spin-polarised): 96 min (24 k-points) and 5.3 h (90 k-points, 144-point k-mesh for the field's response in a reduced basis, 2×2×2 k-mesh for the exact exchange in that response) on 32 vCPUs (AMD EPYC).", "PBEsol+U single point, 8 runs (36 atoms, spin-polarised): from 12 s (36 k-points) to 37 s (216 k-points) on 16 vCPUs (AMD EPYC), summing to 2.5 min.", "PBEsol+U search for the lowest filling of the orbitals (36 atoms, 8 k-points, spin-polarised, light settings): 2.5 min on 4 vCPUs (AMD EPYC).", "PBEsol+U single point with band energies, 3 runs (36 atoms, 216 k-points, spin-polarised): from 37 s (bands at 11 k-points) to 95 s (bands at 166 k-points) on 16 vCPUs (AMD EPYC), summing to 3.1 min.", "HSE06 DFPT permittivity and Born charges with their ground state, with its SCF unconverged (36 atoms, 90 k-points, spin-polarised): 4.8 min on 32 vCPUs (AMD EPYC).", "Together these used 226 vCPU-hours."]}}